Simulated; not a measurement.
{"formula": "Cs5AgSb2", "space_group": "R-3m", "property": "relaxed structure and formation energy", "method": {"name": "r²SCAN+rVV10", "program": "dft"}, "notes": ["A learned potential took the relaxation's first steps, and DFT finished it. No distortion of lower symmetry was looked for, except any that an order of spins or orbitals brings, so the crystal may be unstable against one.", "The values with spin–orbit coupling rest on a further run, with no atom moved. All the others leave it out.", "The hull is built from a list of measured and predicted phases of these elements, in the same method. Most of those were relaxed by a learned potential and then loosely by DFT, which in a few left the potential's cell as it was.", "In our tests the cohesive energies of 22 transition metals missed by 0.4 eV per atom on average, and a compound carries its elements' errors in proportion.", "A label such as Cs1 counts that element's sites, in the structure's order.", "The formation energy is relative to bcc Cs, fcc Ag and rhombohedral Sb.", "Our list of phases has no other structure of this formula, so none was compared.", "The gap in r²SCAN+rVV10 is typically 20 to 30% too narrow, by our tests."], "structure": {"cell": {"a": 6.421, "c": 30.052}, "sites": [["Cs", "3a", 0, 0, 0], ["Cs", "6c", 0, 0, 0.1379], ["Cs", "6c", 0, 0, 0.2836], ["Ag", "3b", 0, 0, 0.5], ["Sb", "6c", 0, 0, 0.4113]], "relaxed_in": "r²SCAN+rVV10", "before_relaxation": {"source": "a calculated one from the Alexandria database", "space_group": "R-3m", "cell": {"a": 6.566, "c": 30.865}, "sites": [["Cs", "3a", 0, 0, 0], ["Cs", "6c", 0, 0, 0.1349], ["Cs", "6c", 0, 0, 0.2835], ["Ag", "3b", 0, 0, 0.5], ["Sb", "6c", 0, 0, 0.4119]]}}, "values": {"formation_energy_eV_per_atom": -0.551, "energy_above_hull_meV_per_atom": 0, "cohesive_energy_eV_per_atom": 2.13, "band_gap_eV": 1.35, "gap_is_direct": false, "least_direct_gap_eV": 1.63, "density_g_per_cm3": 4.72, "volume_Å3_per_atom": 44.7, "magnetic_order": "none", "formation_energy_with_spin_orbit_eV_per_atom": -0.553, "band_gap_with_spin_orbit_eV": 1.3, "least_direct_gap_with_spin_orbit_eV": 1.51, "dimensions_of_bonding": 3, "is_polar": false, "nearest_neighbours_Å": {"Ag–Sb": 2.66, "Cs–Sb": 3.8, "Cs–Ag": 3.81, "Cs–Cs": 4.0}, "neighbours": {"Cs1": "8 Cs (6 at 4.00 and 2 at 4.14 Å) and 6 Sb at 4.39 Å", "Cs2": "3 Ag at 3.81 Å, 8 Cs at 4.09 to 4.56 Å and 3 Sb at 4.12 Å", "Cs3": "4 Sb (3 at 3.80 and 1 at 3.84 Å) and 7 Cs (3 at 4.00, 1 at 4.38 and 3 at 4.56 Å)", "Ag": "2 Sb at 2.66 Å (180° apart) and 6 Cs at 3.81 Å", "Sb": "1 Ag at 2.66 Å and 10 Cs at 3.80 to 4.39 Å [3 more Cs at 5.12 Å]"}, "lowest_mixture_of_other_formulas": [{"formula": "Cs2AgSb", "space_group": "Cmcm", "share_of_atoms": 0.5, "formation_energy_eV_per_atom": -0.504, "structure_is_by_analogy": true}, {"formula": "Cs3Sb", "space_group": "Pmmn", "share_of_atoms": 0.5, "formation_energy_eV_per_atom": -0.578, "structure_is_from": "our own calculations"}], "energy_above_that_mixture_meV_per_atom": -10}, "notes_on_the_results": {"notes": ["The relaxed crystal is itself among the listed phases, one from Alexandria.", "No moments survive from a start with parallel spins.", "The band gap is indirect, from the zone-boundary point k = (0.5, 0, 0.5) to the zone-boundary point k = (0, 0, 1.5). The least direct gap lies at the zone-boundary point k = (0.5, 0, 0.5). Here k is in the reciprocal axes of the conventional cell."], "on_the_method": {"known_error": "On compounds with a large volume per atom in our tests, it missed measured formation enthalpies by 0.06 eV per atom and volumes by 1.7% on average. Its competing phases and elements may have used any of our builds. Put on one zero, their energies agreed within 0.13 meV per atom in nine of ten, but about one magnetic run in fifty ended in another state."}}, "run_times": {"relaxation_and_ground_state": ["The learned potential PET-MAD, first guess at the structure, which DFT may not use (8 atoms): 11 s on 4 vCPUs (AMD EPYC).", "r²SCAN+rVV10 single point, 2 runs (8 atoms): 9 s (36 k-points, spin-polarised) and 9 s (25 k-points) on 4 vCPUs (Intel Xeon).", "r²SCAN+rVV10 relaxation (8 atoms, 36 k-points, 6 steps): 12 s on 4 vCPUs (Intel Xeon).", "r²SCAN+rVV10 relaxation (8 atoms, 108 k-points, 3 steps): 8 s on 16 vCPUs (Intel Xeon).", "r²SCAN+rVV10 single point with band energies, 2 runs (8 atoms, 36 k-points): 16 s (bands at 23 k-points) and 21 s (bands at 40 k-points) on 4 vCPUs (Intel Xeon).", "r²SCAN+rVV10+SOC single point with band energies (8 atoms, 25 k-points, bands at 7 k-points): 10 s on 16 vCPUs (Intel Xeon).", "Together these used 10 vCPU-minutes."]}}